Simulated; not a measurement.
{"formula": "CrPaGe2O8", "space_group": "I-4m2", "property": "band gap", "method": {"name": "HSE06, without phonons or spin–orbit coupling, but for the values that name the coupling", "program": "dft", "known_error": "In our tests on 44 magnetic insulators of 3d metals, HSE06 missed the measured gap, mostly an edge of absorption, by 0.7 eV on average, and was usually too wide."}, "notes": ["Whether the gap is direct is judged in the zone of the magnetic cell, which is twice as large as the crystal's primitive cell and folds its bands.", "Excitations within a partly filled d shell can absorb light far below this gap.", "That is with the moments along c, and is only an estimate, since a magnet's band edges may be other states in the two methods.", "The remaining notes are on the crystal's structure and ground state.", "Few compounds of Pa have been made, so a missing competing phase is likelier than usual.", "r²SCAN+U can choose the wrong magnetic order, or give one to a crystal that really has none."], "values": {"band_gap_eV": 3.1, "gap_type": "indirect", "least_direct_gap_eV": 3.14, "band_gap_with_spin_orbit_eV": 3.07, "sizes_of_the_largest_moments_within_atomic_spheres_μB": {"Cr": 2.59}}, "structure": {"cell": {"a": 6.725, "c": 6.438}, "sites": [["Cr", "2a", 0, 0, 0], ["Pa", "2c", 0, 0.5, 0.25], ["Ge", "2b", 0, 0, 0.5], ["Ge", "2d", 0, 0.5, 0.75], ["O", "8i", 0.1849, 0, 0.6865], ["O", "8i", 0.3059, 0, 0.063]], "relaxed_in": "r²SCAN+U (U = 1 eV on Cr)", "starting_structure": "a calculated one from the Alexandria database"}, "ground_state": {"method": "r²SCAN+U", "program": "dft", "energy_above_hull_meV_per_atom": 216, "band_gap_eV": 1.76, "band_gap_with_spin_orbit_eV": 1.73, "magnetic_order": "antiferromagnetic"}, "notes_on_the_results": {"notes": ["The gap with spin–orbit coupling is HSE06's, less the 0.03 eV that the coupling takes from the gap in r²SCAN+U on this structure."]}, "run_times": {"this_property": ["HSE06 single point with band energies (24 atoms, 36 k-points, bands at 4 k-points, spin-polarised): 5.7 min on 16 vCPUs (Intel Xeon)."]}}